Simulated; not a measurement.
{"formula": "La2Zr2O7", "space_group": "Fd-3m", "property": "the elastic constants, and the bulk, shear and Young's moduli", "method": {"name": "small strains, starting from the crystal as relaxed in LDA", "program": "our DFT code", "run_in": "LDA", "as_run": ["Our DFT code strained the relaxed crystal, in LDA."], "in_general": "The cell is strained slightly along each independent direction, its atoms are relaxed, and the elastic constants are read from the stresses, in the ground state's own method and magnetic order. The moduli are Hill's means for a dense polycrystal at 0 K. They say how a perfect crystal gives at first, and nothing of when it yields or breaks. Our DFT code, VASP or ABINIT gives the forces and stresses, and our own scripts fit the constants to them. Outside our DFT code they also relax the atoms, and they correct VASP's stress for its cutoff."}, "notes": ["Our DFT code strained the relaxed crystal, in LDA."], "values": {"bulk_modulus_in_GPa": 181, "shear_modulus_in_GPa": 92, "Young's_modulus_in_GPa": 236}, "structure": {"origin_choice": 2, "cell": {"a": 10.654}, "sites": [["La", "16c", 0, 0, 0], ["Zr", "16d", 0.5, 0.5, 0.5], ["O", "8a", 0.125, 0.125, 0.125], ["O", "48f", 0.4166, 0.125, 0.125]], "relaxed_in": "LDA", "starting_structure": "a measured one from the Crystallography Open Database"}, "notes_on_the_results": {"notes": ["Elastic constants in GPa (atoms relaxed under strains of about 1%): C₁₁ = 293, C₁₂ = 124, C₄₄ = 97.5.", "A polycrystal, by Hill's mean: bulk modulus 181 GPa, shear modulus 92.1 GPa, Young's modulus 236 GPa, Poisson's ratio 0.28."]}, "run_times": {"this_calculation": ["Our DFT code, LDA relaxation in a fixed cell for the elastic constants, 2 runs (22 atoms, 4×4×4 k-mesh, 3 steps): 10 to 25 s each on 16 vCPUs."]}}